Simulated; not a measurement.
{"property": "how strain changes a point defect's energies", "host": "fcc Pt", "formula": "Pt", "defect": "Mg on a site of Pt", "symbol": "Mg_Pt", "method": "Plane-wave PAW DFT, in a supercell of 108 sites with 6×6×6 k-points, Methfessel–Paxton smearing of 0.2 eV and the defect's own symmetry, at 0 K and without vibrations, dispersion or spin–orbit coupling. It started on that site and was rattled and relaxed, and no other site was searched. PBEsol relaxed the atoms to 0.005 eV/Å without strain, and to 0.01 at each strain of the series. r²SCAN and RPBE each moved the atoms again, without strain. Each method has its own lattice and elastic constants, and its cutoff's middle is 390 eV in PBEsol, 570 eV in r²SCAN and 390 eV in RPBE. Each relaxed cell was searched for lower electronic states of that symmetry. A strained one starts from the unstrained structure and magnetic order, so another form may come lower under strain. Dipoles come from the stress less the perfect supercell's, averaged over the defect's own symmetry.", "known_error": "On about 4×4×4 k-points the main method (PBEsol, or RPBE in Fe, Co and Ni) missed 63 measured volumes of solutes and vacancies in elemental metals by just over 25% of their mean size on average, with every clear sign right, which narrowly fails a mark that was set beforehand. It was worst in iron and for both vacancies that were checked, whose contractions came out about twice the measured ones. No compound was checked. The series' departures from straight lines depend on the k-mesh, and are unsure.", "definitions": "Strain and stress are positive in tension. The conventional cell's a lies along x and its b in the plane of x and y, and tensors are listed as xx, yy, zz, yz, xz and xy. The elastic dipole is minus the formation energy's slope in the strain, with the atoms' chemical potentials fixed. The relaxation volume is that energy's slope in the pressure, where 1 Å³ is 6.24 meV/GPa. It's the crystal's change of volume at a fixed number of sites. An atom's listed neighbours are only its nearest, and may leave out bonds that are over about a tenth longer. Under biaxial strain the crystal is a film on the named plane with a free face, and under uniaxial stress a bar along the named direction with free sides, both by linear elasticity.", "notes": ["r²SCAN has no value for the defect, since the perfect supercell fell into another electronic state."], "host_crystal": {"space_group": "Fm-3m", "a_b_c_Å": {"PBEsol": [3.918, 3.918, 3.918], "r²SCAN": [3.94, 3.94, 3.94], "RPBE": [3.992, 3.992, 3.992]}, "volume_per_atom_Å3": {"PBEsol": 15.03, "r²SCAN": 15.29, "RPBE": 15.91}, "bulk_modulus_GPa": {"PBEsol": 288, "r²SCAN": 272, "RPBE": 231}, "elastic_constants_in_PBEsol_GPa": {"C11": 359, "C12": 253, "C44": 76}}, "structure_in_PBEsol": {"point_group_within_0.04_Å": "m-3m", "in_words": "One Mg has 12 Pt at 2.75 Å, and lies on a site of Pt, which in the perfect crystal has 12 neighbours at a mean 2.77 Å.", "nearest_atoms_Å": ["Mg 0.00 0.00 0.00", "Pt 1.95 1.95 0.00", "Pt 1.95 0.00 1.95", "Pt 1.95 0.00 -1.95", "Pt -1.95 1.95 0.00", "Pt -1.95 -1.95 0.00", "Pt 0.00 -1.95 -1.95", "Pt -1.95 0.00 1.95", "Pt 0.00 1.95 1.95", "Pt 0.00 -1.95 1.95", "Pt 1.95 -1.95 0.00", "Pt -1.95 0.00 -1.95", "Pt 0.00 1.95 -1.95"]}, "Bader_charges_and_volumes_in_PBEsol": "Mg +1.62 e and 4.9 Å³", "elastic_dipole_eV": {"PBEsol": [-0.6, -0.6, -0.6, 0.0, 0.0, 0.0], "RPBE": [-0.3, -0.3, -0.3, 0.0, 0.0, 0.0]}, "relaxation_volume_Å3": {"PBEsol": -0.3, "RPBE": -0.2}, "slopes_of_the_formation_energy": {"meV_per_%_of_biaxial_strain": {"(1 1 1)": {"PBEsol": 4, "RPBE": 2}}, "meV_per_%_of_strain_under_uniaxial_stress": {"[1 0 0]": {"PBEsol": 1, "RPBE": 0}}}, "agreement_of_the_methods": "Each of the defect's volumes and slopes has 2 methods. All are close to zero in every method.", "series_in_PBEsol": {"hydrostatic_pressure": {"volume_change_%": [-1.5, 0.0, 1.5], "pressure_GPa": [4.5, 0.0, -4.13], "defect": {"change_in_formation_energy_meV": [-13, 0, 5], "mean_distance_from_Mg_to_its_12_nearest_Pt_Å": [2.736, 2.751, 2.767]}}, "biaxial_strain_on_(1 1 1)": {"strain_%": [-2.0, -1.0, 0.0, 1.0, 2.0], "stress_GPa": [-8.05, -3.65, 0.0, 3.17, 6.1], "volume_change_per_unit_strain": 0.78, "defect": {"change_in_formation_energy_meV": [11, 1, 0, 11, 34], "mean_distance_from_Mg_to_its_12_nearest_Pt_Å": [2.735, 2.743, 2.751, 2.76, 2.768]}}, "uniaxial_stress_along_[1 0 0]": {"strain_%": [-1.0, 0.0, 1.0], "stress_GPa": [-1.44, 0.0, 1.56], "volume_change_per_unit_strain": 0.17, "defect": {"change_in_formation_energy_meV": [-1, 0, 2], "mean_distance_from_Mg_to_its_12_nearest_Pt_Å": [2.749, 2.751, 2.753]}}}, "run_times": ["PBEsol relaxation, in the DFT code (108 atoms): 79 s on 32 vCPUs (Intel Xeon).", "PBEsol relaxation and search for lower states of the perfect supercell, in the DFT code (108 atoms): 134 s on 32 vCPUs (AMD EPYC).", "PBEsol relaxation and search for lower states, in the DFT code (108 atoms): 220 s on 32 vCPUs (Intel Xeon).", "PBEsol relaxations and searches for lower states under strain of the perfect supercell, in the DFT code, 3 runs (108 atoms): 250 to 913 s each on 32 vCPUs (AMD EPYC).", "PBEsol relaxations and searches for lower states under strain, in the DFT code, 3 runs (108 atoms): 589 to 2,552 s each on 32 vCPUs (AMD EPYC 9755, Intel Xeon).", "r²SCAN relaxation and search for lower states of the perfect supercell, in the DFT code (108 atoms): 487 s on 32 vCPUs (Intel Xeon).", "r²SCAN relaxation and search for lower states, in the DFT code (108 atoms): 1,712 s on 32 vCPUs (Intel Xeon).", "RPBE relaxation and search for lower states of the perfect supercell, in the DFT code (108 atoms): 155 s on 32 vCPUs (AMD EPYC).", "RPBE relaxation and search for lower states, in the DFT code (108 atoms): 703 s on 32 vCPUs (Intel Xeon)."]}